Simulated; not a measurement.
{"formula": "Rb2CoF6", "space_group": "Fm-3m", "property": "Raman spectrum", "method": {"name": "harmonic modes at Γ, from force constants by displacements in r²SCAN+U", "program": "The DFT code, with our own scripts for the modes and their symmetries", "known_error": "In our tests on 11 magnets with a gap, ten of them with a U, half of 62 measured Raman lines were met within 1.2%, and nine in ten within 3.8%."}, "notes": ["Only a few kinds of bond are examined in naming a mode's motion, so it may also stretch others.", "The magnetic order has less symmetry than the atoms, and the modes are averaged over its domains, so any splitting that it causes is left out.", "Scattering by magnons is left out.", "The remaining notes are on the crystal's structure and ground state.", "In our tests on five chlorides and bromides, the gap in r²SCAN with a U was up to 1.5 eV too narrow. We have tested no fluoride, whose gap may be several eV too narrow.", "r²SCAN+U can choose the wrong magnetic order, or give one to a crystal that really has none.", "With a U, an order of the d orbitals can distort a crystal far more than it really does."], "caution": "The crystal's structure or ground state is in some doubt; see the notes after the results.", "structure": {"cell": {"a": 8.422}, "sites": [["Rb", "8c", 0.25, 0.25, 0.25], ["Co", "4a", 0, 0, 0], ["F", "24e", 0.2125, 0, 0]], "relaxed_in": "r²SCAN+U (U = 2.3 eV on Co)", "starting_structure": "a calculated one from the Materials Project"}, "values": {"lines_allowed_by_symmetry": 4, "strongest_line_cm-1": null, "strongest_line_percent_of_area": null, "strongest_line_efficiency_1e-9_per_cm_per_sr": null, "total_efficiency_1e-9_per_cm_per_sr": null, "lines": [{"frequency_cm-1": 85, "symmetry": "T2g", "kinetic_energy_and_motion": "Rb 100%"}, {"frequency_cm-1": 301, "symmetry": "T2g", "kinetic_energy_and_motion": "F 100%; bends CoF₆ groups"}, {"frequency_cm-1": 469, "symmetry": "Eg", "kinetic_energy_and_motion": "F 100%; stretches Co–F antisymmetrically"}, {"frequency_cm-1": 575, "symmetry": "A1g", "kinetic_energy_and_motion": "F 100%; stretches Co–F symmetrically"}], "optical_modes_by_where_symmetry_allows_them": {"Raman": "A1g + Eg + 2T2g", "infrared": "3T1u", "neither Raman nor infrared": "T1g + T2u"}}, "ground_state": {"method": "r²SCAN+U", "program": "dft", "energy_above_hull_meV_per_atom": 0, "magnetic_order": "ferromagnetic", "kind_of_order_is_decided_in_this_method": false}, "notes_on_the_results": {"notes": ["The lines' areas aren't calculated. The DFT code gives a magnet's only in a GGA, and in PBEsol without a U this one has no gap, or almost none.", "A separate calculation of its harmonic spectrum, by frozen waves, found no imaginary mode at its own wavevectors.", "The remaining notes are on the crystal's structure and ground state.", "The crystal's relaxation began in space group I4/mmm with 9 atoms in the primitive cell, and ended within 0.03 Å of the higher symmetry of space group Fm-3m.", "The magnetic order is undecided, since the lowest states are too close to rank with confidence."]}, "run_times": {"this_property": ["r²SCAN+U finite-difference Γ-point phonons with their ground state (9 atoms, 5×5×5 k-mesh, spin-polarised): 55 s on 16 vCPUs (AMD EPYC).", "PBEsol single point (9 atoms, 4×4×4 k-mesh, spin-polarised): 11 s on 4 vCPUs (Intel Xeon).", "Together these used 15 vCPU-minutes."]}}